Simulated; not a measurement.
{"material": "amorphous SiO₂/largely crystalline HfO₂ with an oxide layer of P, at 3.6×10¹⁴ cations/cm²", "family": "thinner and thicker dipole layers between amorphous silica and largely crystalline hafnia", "design": {"dopant": "P", "codopant": null, "share": 50, "cations": 4}, "added_cations_1e14_per_cm2": {"P": 3.63}, "method": "Learned potentials made this structure. NEP89 quenched the two films, and PET-MAD relaxed them, and then, with every mass set to 25 u, melted the middle of the stack at 5000 K, held it at 3200 K for 4.5 ps, cooled it to 1400 K in 9 ps and then to 100 K, and relaxed it. r²SCAN at 500 eV (PAW, Γ point, dipole correction) then relaxed it for up to 12 steps, towards 0.12 eV/Å. Atoms tagged 0 stayed where the potentials put them, and those tagged 2 moved as one body. The undoped stacks' and crystalline oxides' values were calculated beforehand in the DFT code, with the same PAW files. A threshold shift is the vacuum step of a blank, which is the same stack with a layer of HfO₂, less this stack's. In trials with P alone, at eight cations a cell, no chain of bonds joined the silica to the hafnia in 3 of 16 cells. The shift of such a cell is that of two separate faces with the oxide between them, and not of a bonded gate stack. The blank's layer has as many cations as this one. What HSE06 adds to the blank is taken from a blank with eight. No cell was tested for whether bonds still join the silica to the hafnia.", "check_against_measurements": "At this dose the method failed its check. With La, Al and Y, mean shifts from the blank were 0.165 V off, where predicting no shift gives 0.166, though the three came out in the measured order. From the stack with no layer, which wasn't the check's zero, they were 0.05 V off. The measured values were interpolated or scaled from other doses, and the other elements and quantities are unchecked at this one. No measured shift was compared for P.", "limits": "There is no silicon channel, gate metal or fixed charge, and the layer was put at the interface by hand. The potentials have no explicit long-range electrostatics. PET-MAD's energies favour large dipoles more than r²SCAN's do, so it probably exaggerates differences between layers. The slab's free faces can set its gap. The melt's height is fixed by an assumed volume for each oxide, which the added thickness mostly repeats.", "note": "This is one small glass. Its step scatters from glass to glass by 0.6 to 1.2 V, depending on the layer, so only the mean of many is a prediction. A state's shares are as the DFT code divides it among the atoms, and another division would give other shares.", "zero_of_the_shifts": "The blank only adds HfO₂ to HfO₂, which should shift nothing, yet its vacuum step lies 0.21 ± 0.05 V from that of the stack with no layer, for an unknown cause. So the zero of these shifts is unsure by about that much, and those from the blank were mostly more negative than the measured ones.", "threshold_shift_of_all_cells_V": {"mean": -0.43, "standard_error": 0.091, "cells": 123, "mean_from_the_stack_with_no_layer": -0.207}, "r2SCAN": {"vacuum_step_hafnia_less_silica_eV": -1.443, "slab_gap_eV": 4.094, "highest_filled_state_shares": {"O": 0.95, "Si": 0.05, "Hf": 0.0, "P": 0.0}, "lowest_empty_state_shares": {"O": 0.4, "Si": 0.0, "Hf": 0.6, "P": 0.0}, "threshold_shift_V": -0.432, "largest_force_left_eV_per_angstrom": 0.113, "dopants": {"P": {"effective_coordination_number": 3.91, "oxygen_bond_angstrom": 1.534, "share_of_its_oxygens_on_Si": 0.2, "share_of_its_oxygens_on_Hf": 0.67}}, "Si_O_Si_bridges": 44, "oxygens_on_one_Si": 8, "O_O_bonds": 0}, "structure_from_the_learned_potentials": {"cell_angstrom": [10.5, 10.5, 29.0], "elements": "O Si Si Si O O O Si O O O Si Si O Si O Si Si Si O Si O O Si O O O Si Si O O O O O Si O O Si O O Si O O O O Si O O Si O O O O Si O Si O O O Si Si O O Si O O O O O O O O Hf O O Hf O O O O Hf O O Hf Hf O Hf O O O Hf O Hf O O O O O Hf O Hf O O O Hf O O Hf O O Hf Hf O O Hf O O O O Hf Hf O O O O Hf O Hf O O Hf O O O Hf O O O Hf O Hf O O Hf O O O P O P P P O O O O O O", "tags": "11100011111001000110111001011001110001011000001100101011000001110010000121212211121221122211111221212111221211112122221122111122221211222222112111111111111111", "positions_angstrom": [[4.259, 2.392, 12.51], [5.125, 2.958, 11.271], [6.237, 7.552, 9.46], [1.159, 3.825, 6.254], [6.919, 7.622, 6.27], [6.469, 1.469, 6.491], [0.084, 4.118, 10.186], [9.834, 2.831, 10.689], [10.438, 0.665, 13.526], [8.204, 0.572, 11.548], [3.399, 8.071, 11.568], [8.874, 3.632, 6.58], [10.361, 4.846, 8.755], [0.677, 1.313, 15.935], [3.841, 4.795, 6.058], [1.033, 4.197, 7.841], [7.846, 0.888, 7.169], [7.52, 1.354, 10.208], [3.732, 9.351, 10.524], [4.77, 3.497, 5.659], [6.183, 5.688, 11.948], [0.013, 1.093, 10.701], [9.909, 6.168, 12.97], [8.081, 8.376, 7.154], [1.217, 0.791, 8.491], [0.946, 6.107, 14.917], [1.856, 8.238, 7.672], [3.698, 7.032, 15.877], [0.831, 10.312, 9.701], [8.982, 2.022, 6.873], [10.392, 9.069, 9.124], [6.155, 4.088, 11.76], [5.299, 8.65, 10.135], [7.467, 5.781, 12.978], [2.26, 1.358, 7.388], [3.602, 4.779, 7.657], [3.718, 9.927, 8.881], [9.622, 1.042, 12.227], [2.317, 4.683, 5.466], [8.422, 2.709, 9.979], [3.908, 0.854, 12.942], [7.567, 8.204, 8.713], [1.594, 2.268, 6.239], [10.159, 4.002, 5.628], [4.715, 6.122, 5.736], [6.066, 3.047, 6.542], [4.79, 6.15, 12.618], [6.02, 1.772, 10.577], [0.318, 7.854, 8.147], [0.245, 6.421, 8.921], [1.978, 9.748, 10.599], [8.157, 9.908, 6.612], [2.52, 0.775, 13.78], [4.162, 3.597, 8.6], [9.642, 2.695, 12.271], [3.446, 7.079, 12.795], [7.372, 3.883, 6.018], [3.384, 2.216, 8.2], [7.768, 0.681, 8.754], [3.17, 9.232, 7.505], [5.41, 7.195, 6.746], [4.141, 3.709, 10.2], [6.647, 6.472, 10.624], [1.161, 1.456, 14.404], [5.585, 6.609, 8.261], [2.811, 0.039, 6.612], [4.13, 0.032, 11.598], [9.612, 7.793, 7.026], [8.996, 4.578, 7.902], [4.389, 8.449, 6.814], [5.712, 3.369, 8.114], [3.412, 7.608, 14.343], [4.251, 10.467, 23.106], [4.862, 3.751, 18.344], [5.723, 10.468, 21.721], [2.97, 0.004, 19.455], [2.958, 8.725, 23.478], [8.243, 6.967, 21.526], [4.315, 9.101, 19.13], [9.667, 9.183, 19.023], [1.728, 4.394, 15.712], [8.247, 3.468, 21.528], [10.426, 4.552, 16.687], [4.251, 3.468, 23.108], [6.835, 5.221, 22.012], [7.5, 7.91, 17.439], [3.216, 3.412, 19.241], [5.718, 6.969, 21.718], [0.152, 1.718, 23.529], [0.152, 8.719, 23.531], [5.938, 2.098, 17.95], [2.818, 7.576, 17.25], [0.712, 1.757, 17.893], [6.764, 0.072, 18.006], [2.617, 5.3, 19.66], [2.998, 10.469, 21.52], [5.399, 8.717, 23.534], [1.893, 8.556, 19.793], [9.503, 3.468, 23.109], [4.623, 10.138, 16.362], [1.585, 5.222, 22.007], [2.107, 3.238, 17.491], [8.702, 5.612, 18.227], [7.041, 5.02, 19.985], [1.588, 1.72, 22.005], [0.467, 6.971, 21.716], [7.047, 8.75, 19.928], [6.838, 1.718, 22.014], [1.762, 1.801, 19.797], [9.468, 1.571, 18.85], [8.303, 8.412, 15.667], [3.374, 7.112, 19.282], [5.723, 3.469, 21.722], [7.519, 3.195, 17.681], [1.587, 8.72, 22.004], [0.472, 10.47, 21.715], [0.15, 5.22, 23.531], [5.396, 5.219, 23.534], [3.396, 5.427, 15.84], [8.345, 3.48, 19.374], [9.501, 6.969, 23.108], [8.249, 10.462, 21.528], [10.06, 8.827, 16.294], [8.277, 8.137, 13.525], [4.244, 1.442, 19.059], [8.199, 10.472, 19.399], [2.996, 3.47, 21.524], [9.506, 10.466, 23.108], [8.209, 5.221, 23.482], [8.212, 1.72, 23.483], [0.636, 8.571, 17.926], [2.956, 5.224, 23.478], [5.863, 1.721, 15.899], [7.073, 1.831, 19.894], [6.836, 8.719, 22.012], [2.991, 6.978, 21.522], [0.47, 3.471, 21.716], [2.959, 1.721, 23.477], [4.248, 6.97, 23.107], [5.4, 1.718, 23.534], [5.634, 8.816, 17.639], [1.591, 10.43, 17.962], [8.209, 8.718, 23.484], [7.324, 6.853, 19.24], [5.201, 7.503, 16.17], [10.371, 4.12, 19.087], [0.513, 6.501, 18.213], [10.178, 5.246, 18.026], [8.559, 6.411, 15.151], [8.548, 6.64, 13.636], [5.628, 0.297, 15.407], [0.827, 6.812, 13.566], [2.001, 6.2, 12.691], [1.444, 3.065, 14.277], [5.364, 6.897, 18.807], [0.71, 8.268, 13.526], [5.096, 0.324, 13.957], [6.914, 9.929, 15.375]]}, "structure_after_r2SCAN": {"cell_angstrom": [10.5, 10.5, 29.0], "elements": "O Si Si Si O O O Si O O O Si Si O Si O Si Si Si O Si O O Si O O O Si Si O O O O O Si O O Si O O Si O O O O Si O O Si O O O O Si O Si O O O Si Si O O Si O O O O O O O O Hf O O Hf O O O O Hf O O Hf Hf O Hf O O O Hf O Hf O O O O O Hf O Hf O O O Hf O O Hf O O Hf Hf O O Hf O O O O Hf Hf O O O O Hf O Hf O O Hf O O O Hf O O O Hf O Hf O O Hf O O O P O P P P O O O O O O", "tags": "11100011111001000110111001011001110001011000001100101011000001110010000121212211121221122211111221212111221211112122221122111122221211222222112111111111111111", "positions_angstrom": [[4.351, 2.291, 12.526], [5.143, 2.888, 11.242], [6.271, 7.518, 9.446], [1.159, 3.825, 6.254], [6.919, 7.622, 6.27], [6.469, 1.469, 6.491], [0.076, 4.103, 10.184], [9.827, 2.823, 10.704], [10.543, 0.44, 13.356], [8.212, 0.524, 11.529], [3.418, 8.017, 11.487], [8.874, 3.632, 6.58], [10.361, 4.846, 8.755], [0.865, 1.016, 15.74], [3.841, 4.795, 6.058], [1.033, 4.197, 7.841], [7.846, 0.888, 7.169], [7.522, 1.326, 10.206], [3.75, 9.304, 10.471], [4.77, 3.497, 5.659], [6.325, 5.579, 11.833], [0.014, 1.072, 10.648], [10.108, 5.891, 12.693], [8.081, 8.376, 7.154], [1.217, 0.791, 8.491], [1.163, 5.691, 14.652], [1.856, 8.238, 7.672], [4.024, 6.73, 15.614], [0.843, 10.3, 9.688], [8.982, 2.022, 6.873], [10.392, 9.069, 9.124], [6.227, 3.988, 11.665], [5.312, 8.593, 10.102], [7.645, 5.586, 12.816], [2.26, 1.358, 7.388], [3.602, 4.779, 7.657], [3.718, 9.927, 8.881], [9.655, 0.964, 12.16], [2.317, 4.683, 5.466], [8.405, 2.702, 10.018], [4.058, 0.712, 12.86], [7.567, 8.204, 8.713], [1.594, 2.268, 6.239], [10.159, 4.002, 5.628], [4.715, 6.122, 5.736], [6.066, 3.047, 6.542], [4.938, 6.084, 12.459], [6.009, 1.707, 10.526], [0.318, 7.854, 8.147], [0.245, 6.421, 8.921], [1.988, 9.726, 10.583], [8.157, 9.908, 6.612], [2.69, 0.465, 13.688], [4.162, 3.597, 8.6], [9.678, 2.609, 12.284], [3.57, 6.952, 12.635], [7.372, 3.883, 6.018], [3.384, 2.216, 8.2], [7.768, 0.681, 8.754], [3.17, 9.232, 7.505], [5.41, 7.195, 6.746], [4.136, 3.663, 10.209], [6.774, 6.413, 10.542], [1.315, 1.166, 14.21], [5.585, 6.609, 8.261], [2.811, 0.039, 6.612], [4.207, 0.001, 11.465], [9.612, 7.793, 7.026], [8.996, 4.578, 7.902], [4.389, 8.449, 6.814], [5.712, 3.369, 8.114], [3.548, 7.419, 14.195], [4.772, 10.094, 22.805], [5.296, 3.425, 18.026], [6.245, 10.095, 21.42], [3.456, -0.351, 19.155], [3.48, 8.351, 23.177], [8.765, 6.593, 21.226], [4.788, 8.739, 18.854], [10.152, 8.861, 18.756], [2.066, 4.046, 15.451], [8.768, 3.094, 21.227], [10.82, 4.141, 16.477], [4.772, 3.094, 22.808], [7.357, 4.847, 21.712], [7.907, 7.625, 17.103], [3.668, 3.057, 18.942], [6.24, 6.595, 21.418], [0.673, 1.344, 23.228], [0.673, 8.345, 23.23], [6.388, 1.773, 17.684], [3.218, 7.248, 17.015], [1.145, 1.397, 17.663], [7.212, -0.272, 17.695], [3.053, 4.935, 19.384], [3.519, 10.095, 21.219], [5.92, 8.343, 23.233], [2.361, 8.215, 19.502], [10.024, 3.094, 22.808], [4.94, 9.86, 16.155], [2.106, 4.849, 21.706], [2.527, 2.874, 17.204], [9.127, 5.354, 17.866], [7.534, 4.667, 19.677], [2.11, 1.346, 21.705], [0.988, 6.598, 21.415], [7.529, 8.378, 19.622], [7.36, 1.344, 21.713], [2.237, 1.433, 19.515], [9.926, 1.24, 18.637], [8.719, 8.228, 15.378], [3.821, 6.752, 19.012], [6.244, 3.095, 21.421], [7.986, 2.842, 17.397], [2.109, 8.347, 21.704], [0.994, 10.096, 21.414], [0.671, 4.846, 23.231], [5.918, 4.846, 23.234], [3.713, 5.131, 15.506], [8.809, 3.11, 19.094], [10.022, 6.595, 22.808], [8.77, 10.088, 21.227], [10.457, 8.62, 16.06], [8.536, 7.92, 13.232], [4.72, 1.109, 18.817], [8.642, 10.103, 19.102], [3.517, 3.097, 21.224], [10.027, 10.092, 22.807], [8.731, 4.847, 23.181], [8.733, 1.347, 23.182], [1.093, 8.255, 17.625], [3.477, 4.851, 23.177], [6.208, 1.428, 15.645], [7.528, 1.468, 19.596], [7.358, 8.345, 21.711], [3.513, 6.604, 21.222], [0.992, 3.097, 21.415], [3.481, 1.348, 23.176], [4.769, 6.596, 22.806], [5.921, 1.344, 23.234], [6.038, 8.477, 17.305], [2.072, 10.095, 17.65], [8.731, 8.344, 23.184], [7.739, 6.497, 18.897], [5.542, 7.197, 15.832], [10.779, 3.892, 18.889], [0.964, 6.174, 17.869], [10.589, 4.942, 17.756], [8.886, 6.226, 14.896], [8.783, 6.43, 13.384], [5.913, 0.015, 15.165], [1.007, 6.491, 13.365], [2.191, 5.994, 12.448], [1.63, 2.755, 14.026], [5.787, 6.539, 18.468], [0.845, 7.941, 13.453], [5.299, 0.1, 13.754], [7.176, 9.621, 15.078]]}, "run_times": ["melt and quench of 2 cells with the learned potential PET-MAD, 64 runs (158 atoms): 2,179 to 6,415 s each on 4 vCPUs (AMD EPYC, Intel Xeon).", "r²SCAN relaxation, 128 runs (158 atoms): 103 to 735 s each on 16 vCPUs (AMD EPYC, Intel Xeon).", "HSE06 single point, 4 runs (158 atoms): 361 to 470 s each on 16 vCPUs (AMD EPYC)."]}